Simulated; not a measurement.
{"formula": "SrMnCl6", "space_group": "C2/c", "property": "magnetic ordering temperature, exchange couplings and magnons", "method": {"name": "r²SCAN+U+rVV10 (U = 1.7 eV on Mn) fit to collinear orders' energies, with a classical Monte Carlo", "program": "The DFT code and UppASD 6.0.2", "known_error": "On oxides and fluorides with a U it was mostly too low, and came within a quarter of the measured ordering temperature for 7 of 9 in our first test but only 1 of 11 in a second, where it gave 0.1 to 2 times the measured one, and it was far too high for a ferromagnetic iodide."}, "notes": ["The couplings are from the energies of collinear orders, with the relaxed crystal held. 14 runs were made, in cells of up to 32 atoms. The k-meshes have 15 to 30 points.", "The Curie–Weiss temperature is much rougher than an ordering temperature, and can have the wrong sign where couplings compete.", "A coupling's neighbours are the number of such pairs that an atom of its first site has, on average.", "With the same couplings, quantum spins S would have mean-field and Curie–Weiss temperatures (S + 1)/S times as large as these classical ones.", "With a U the couplings and magnons may still be too strong. Classical spins order too low, which can hide that in the temperature.", "The remaining notes are on the crystal's structure and ground state.", "In our tests on five chlorides and bromides, the gap in r²SCAN with a U was up to 1.5 eV too narrow.", "r²SCAN+U+rVV10 can choose the wrong magnetic order, or give one to a crystal that really has none."], "structure": {"cell": {"a": 9.319, "b": 8.302, "c": 10.053, "beta": 92.13}, "sites": [["Sr", "4e", 0, 0.5297, 0.25], ["Mn", "4c", 0.25, 0.25, 0], ["Cl", "8f", 0.0238, 0.1839, 0.9272], ["Cl", "8f", 0.1874, 0.2224, 0.2176], ["Cl", "8f", 0.1872, 0.4829, 0.5015]], "relaxed_in": "r²SCAN+U+rVV10 (U = 1.7 eV on Mn)", "starting_structure": "a guess, made by putting other elements into another crystal's structure, and relaxing or resizing it with learned potentials"}, "values": {"curie_temperature_K": 20, "mean_field_temperature_K": 29, "curie_weiss_temperature_K": 29, "model_keeps_the_order": true, "magnon_bandwidth_meV": 9.5, "spin_wave_stiffness_meV_Å2": 31, "exchange_stiffness_pJ_per_m": 0.19, "mean_spins_with_what_they_induce_μB": {"Mn": 3.0}, "chief_couplings": [{"pair": "Mn–Mn", "distance_Å": 6.24, "neighbours": 2, "J_meV": 2.25}, {"pair": "Mn–Mn", "distance_Å": 6.24, "neighbours": 2, "J_meV": 0.36}, {"pair": "Mn–Mn", "distance_Å": 6.52, "neighbours": 4, "J_meV": 0.03}, {"pair": "Mn–Mn", "distance_Å": 6.73, "neighbours": 2, "J_meV": 0.57}, {"pair": "Mn–Mn", "distance_Å": 6.98, "neighbours": 2, "J_meV": 0.38}, {"pair": "Mn–Mn", "distance_Å": 8.3, "neighbours": 2, "J_meV": 0.11}]}, "ground_state": {"method": "r²SCAN+U+rVV10", "program": "dft", "energy_above_hull_meV_per_atom": 11, "magnetic_order": "ferromagnetic"}, "notes_on_the_results": {"notes": ["They are fitted to E = −Σ J e·e over pairs of unit vectors, so a positive J favours parallel spins. There are 6 couplings, out to 8.3 Å, which take in those of longer bonds. The fit misses the energies by 0.00 meV per spin, where those energies span 7.1 meV per spin.", "All of one atom's couplings add up to: Mn +7.44 meV.", "In the model this order is stable against every small turn, so no spiral, canting or other order lies lower.", "The magnons are from linear spin-wave theory without anisotropy. Their stiffness is the geometric mean of three principal values that run from 17 to 51 meV Å²."]}, "run_times": {"this_property": ["r²SCAN+U+rVV10 single point, 14 runs (spin-polarised): from 6 s (16 atoms, 30 k-points) to 39 s (32 atoms, 16 k-points) on 16 vCPUs (Intel Xeon), summing to 6.2 min.", "UppASD, classical Heisenberg Monte Carlo temperature scan with the model's ground state and spin waves (2 spins and 14 couplings per cell, supercells of some thousands of spins): 17 s on 16 vCPUs (AMD EPYC).", "Together these used 1.7 vCPU-hours."]}}